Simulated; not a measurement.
{"formula": "Cr3RuIr4", "space_group": "Pmma", "property": "Mössbauer parameters", "of": {"nucleus": "99Ru"}, "method": {"name": "r²SCAN", "program": "dft", "known_error": "In our tests its isomer shifts missed 11 measured ones by 0.06 mm/s on average, of a range of 1.9."}, "notes": ["The parameters are for atoms at rest. Velocities are for the γ ray of 89.4 keV. The coupling is eQVzz, for the excited level's tabulated quadrupole moment Q of +231 mb (Stone, IAEA, INDC(NDS)-0833, 2021).", "The hyperfine field rests on the calculated magnetic order, leaves out its orbital and dipolar parts, which can be as large, and isn't given as a value. In our tests on two oxides, with parallel spins, it was 0.9 and 2.9 times the measured one.", "The isomer shift is against Ru metal, from the density at the nucleus by a straight line that is fitted to the measured shifts of 11 sites. Four of those are complex ions, which we calculated in salts of our own choice. We haven't compared this nucleus's calculated couplings with measured ones.", "Spin–orbit coupling is left out, which can move the gradients at and beside Ir. In our tests it moved some heavy elements' by next to nothing, and Bi's in Bi₂Se₃ by over half.", "The gradients are those of the magnetic state, whose order, uneven filling of the orbitals or slight distortion can give a site a gradient or an asymmetry that the structure's symmetry forbids.", "The remaining notes are on the crystal's structure and ground state.", "The magnetic orders were compared without spin–orbit coupling, which is strong on Ru, and can change which is lowest.", "r²SCAN can give a metal moments that are too large, or that the real one lacks, and can choose the wrong order.", "r²SCAN's large moments on Cr made several metals' volumes over 5% too large in our tests."], "caution": "Some of these results are doubtful; see the notes after them.", "structure": {"cell": {"a": 8.69, "b": 5.407, "c": 4.644}, "sites": [["Cr", "2a", 0, 0, 0], ["Cr", "2e", 0.25, 0, 0.3403], ["Cr", "2f", 0.25, 0.5, 0.3324], ["Ru", "2b", 0, 0.5, 0], ["Ir", "4h", 0, 0.2503, 0.5], ["Ir", "4k", 0.25, 0.2484, 0.8394]], "relaxed_in": "r²SCAN", "starting_structure": "a calculated one from the Alexandria database"}, "values": {"sites": {"Ru": {"isomer_shift_mm_per_s": -0.03, "quadrupole_coupling_mm_per_s": -0.26, "Vzz_1e21_V_per_m2": -3.3, "asymmetry": 0.15, "Vzz_axis": "at 31° to its shortest bond (to Ir)", "contact_hyperfine_field_T": null}}}, "ground_state": {"method": "r²SCAN", "program": "dft", "energy_above_hull_meV_per_atom": 0, "magnetic_order": "antiferromagnetic"}, "notes_on_the_results": {"notes": ["At Ru, a coarser mesh of k-points changes the quadrupole coupling by 0.02 mm/s.", "At Ru the calculation gives a contact hyperfine field of size 0.6 T.", "By Löwdin's projections, Ru's d orbitals hold 7.21 electrons, and dxy + dx²−y² − (dxz + dyz)/2 − dz² is 0.00, with z along the axis of Vzz. These counts move charge from anions to cations, so they compare only between sites with like neighbours, and to about 0.03 electron. A positive imbalance makes Vzz more positive, but uneven p orbitals, which aren't counted, often outweigh it."]}, "run_times": {"this_property": ["r²SCAN single point with electric field gradients, 2 runs (32 atoms, spin-polarised): 50 s (224 k-points) and 1.9 min (128 k-points) on 16 vCPUs.", "r²SCAN single point (32 atoms, 224 k-points, spin-polarised): 3.2 min on 16 vCPUs (Intel Xeon).", "Together these used 94 vCPU-minutes."]}}